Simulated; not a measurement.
{"formula": "CaAl2Si2O8", "space_group": "P-1", "property": "point defect", "of": {"defect": "Si on Al's site", "site": ["Al", "2i", 0.3802, 0.4324, 0.8101]}, "method": {"name": "r²SCAN supercell at one k-point, searched from several starting structures in PBEsol, relaxed in VASP, given its energies by single points in our DFT code, corrected for its size, and set against HSE06's band edges", "program": "VASP 6.6.1 for the supercells' structures, with our DFT code for their energies, our DFT code for the band edges and the permittivity, and pydefect 0.10.1 for the correction", "known_error": "This sort of defect wasn't checked systematically, but donors' levels deeper than 0.1 eV were 0.4 eV from measured ones on average, and anion vacancies' 0.6 eV; formation energies were 0.5 eV off for Schottky and Frenkel pairs, nearly all in halides, and a like calculation of neutral oxygen vacancies was 0.8 eV off. All those tests but the oxygen vacancies' had VASP's energies for the supercells, and not our DFT code's. The cells weren't relaxed again in our DFT code, which would usually change the energies only slightly."}, "notes": ["The remaining notes are on the crystal's structure and ground state.", "The gap in r²SCAN is typically 20 to 30% too narrow, by our tests."], "caution": "Some of these results are doubtful; see the notes after them.", "structure": {"cell": {"a": 8.149, "b": 8.765, "c": 9.474, "alpha": 89.68, "beta": 82.3, "gamma": 84.89}, "sites": [["Ca", "2i", 0.1892, 0.0816, 0.0767], ["Ca", "2i", 0.2677, 0.4224, 0.5], ["Al", "2i", 0.0238, 0.7778, 0.555], ["Al", "2i", 0.1114, 0.7278, 0.0475], ["Al", "2i", 0.3802, 0.4324, 0.8101], ["Al", "2i", 0.4997, 0.0598, 0.3112], ["Si", "2i", 0.0016, 0.4458, 0.2061], ["Si", "2i", 0.1064, 0.07, 0.706], ["Si", "2i", 0.4044, 0.7607, 0.4459], ["Si", "2i", 0.4762, 0.7462, 0.9544], ["O", "2i", 0.0066, 0.0651, 0.331], ["O", "2i", 0.0088, 0.7002, 0.8982], ["O", "2i", 0.026, 0.12, 0.8703], ["O", "2i", 0.0664, 0.3778, 0.3531], ["O", "2i", 0.089, 0.2071, 0.5901], ["O", "2i", 0.1337, 0.5592, 0.1377], ["O", "2i", 0.1828, 0.4658, 0.7539], ["O", "2i", 0.2282, 0.6983, 0.5108], ["O", "2i", 0.2924, 0.8255, 0.0217], ["O", "2i", 0.295, 0.0102, 0.7122], ["O", "2i", 0.3725, 0.9148, 0.3596], ["O", "2i", 0.3955, 0.2802, 0.9289], ["O", "2i", 0.4329, 0.1314, 0.1536], ["O", "2i", 0.4455, 0.5958, 0.8723], ["O", "2i", 0.4748, 0.2154, 0.4325], ["O", "2i", 0.4974, 0.3887, 0.6414]], "relaxed_in": "r²SCAN", "starting_structure": "a calculated one from the Materials Project"}, "values": {"host_band_gap_eV": 6.72, "stable_charges": null, "transition_levels": [{"charges": "+1/0", "above_valence_band_eV": null, "below_conduction_band_eV": null}, {"charges": "0/-1", "above_valence_band_eV": null, "below_conduction_band_eV": null}], "formation_energy_with_fermi_level_at_valence_band_top_eV": {"+1": -4.2, "0": null, "-1": 7.67}, "formation_energy_with_fermi_level_in_mid_gap_eV": -0.84, "growth_for_these_energies": {"favours_the_defect": "most", "chemical_potentials_from_elements_at_0_K_eV": {"Si": 0.0, "Al": -1.5}, "in_equilibrium_with": ["elemental Si", "solid SiO₂ from the Materials Project", "solid Al₂SiO₅ from the Materials Project"]}, "opposite_growth": {"chemical_potentials_from_elements_at_0_K_eV": {"Si": -6.86, "Al": -6.64}, "in_equilibrium_with": ["O₂ gas at 1000 K and 1 bar", "solid SiO₂ from the Materials Project", "solid Al₂SiO₅ from the Materials Project"], "adds_to_formation_energy_eV": 1.72}, "unpaired_electrons": {"+1": 0, "0": 1, "-1": 0}}, "ground_state": {"method": "r²SCAN", "program": "our DFT code", "energy_above_hull_meV_per_atom": 4, "magnetic_order": "none"}, "notes_on_the_results": {"notes": ["Charges from +1 to −1 were calculated, in a supercell of 104 atoms whose images lie 11.4 Å apart. There, at one mean-value k-point, away from Γ, VASP relaxed 14 defect structures with PBEsol, and then, with r²SCAN, the best at each charge that the defect held. A relaxation stops, often at its first step in the second functional, once it is predicted to gain under 4 meV more in the first or 8 meV in the second, and that gain is counted. One that runs out of steps may have up to 50 meV left. The size correction (after Kumagai and Oba) uses a static permittivity of 5.5 to 10.2 by axis. Of three sites it is on the one that is lowest at a charge of +1, by 0.06 and 0.21 eV in PBEsol. Its other charges were started only there, and on another site its levels may differ. Of the four sites that Al has, only three were calculated.", "Aligned by the mean electrostatic potential, HSE06's valence-band top lies 0.84 eV below r²SCAN's, and its conduction-band bottom 0.27 eV above r²SCAN's, whose gap is 5.61 eV with the supercell's settings. Unless it is said below, a deep level stays put while those edges move, so its depth changes by that edge's shift.", "The formation energies and levels are from single points in our DFT code with r²SCAN, at the same k-point, on the structures that VASP relaxed: the perfect cell's and the defect's at charges of +1, 0 and −1, and also as the trapped electron distorts it. The elements' energies are our DFT code's too, as the chemical potentials are. The structures, the spins, the orbitals that decide which states count and the relaxation that follows a capture are VASP's. So are r²SCAN's own gap and band edges above.", "The charges' crossing (+1/−1) lies 5.94 eV above the valence-band top.", "At a charge of +1, it has 4 O at 1.60 to 1.65 Å, where Al had 4 O at 1.71 to 1.77 Å. At a charge of −1, it has 3 O at 1.69 to 1.73 Å, where Al had 4 O at 1.71 to 1.77 Å (of which 1 O is now 2.93 Å away), and lies 1.0 Å off the site. At a charge of 0 the defect has the localised electron. 33% of its orbital is on one Si, with 49% in all on three O nearby. The Si's 4 bonds to O, of 1.60 to 1.65 Å, lengthen by between 0.07 and 0.12 Å. At one O, the angle between its two bonds closes from 165° to 132°.", "These energies put the crystal 4 meV per atom above its competing phases of other formulas, which is within the functional's error, so it is taken as level with them, which narrows the chemical potentials' range or fixes them.", "The following capture's numbers are only for information, and aren't settled, since the energy of one of its two charges isn't. At a charge of 0 the defect can capture a hole from the valence-band top, which frees 5.73 eV. The atoms then move, by 4.5 amu^½ Å in mass-weighted distance, and give 2.91 eV to phonons, so the emission peaks at 2.82 eV. Of that relaxation, 0.46 eV is the correction for the cell's size, mostly for the ions' polarisation beyond it. The motion and its forces are only those within the cell. By the forces that set off that motion, the phonons' mean energy is 68 meV, and so the Huang–Rhys factor is 43. That makes the band 1.05 eV wide at half its height in the cold, and 1.13 eV at 300 K. The two states' parabolas cross 0.69 eV up, which is the classical barrier to capture without light. Any error in HSE06's gap passes into these energies.", "At a charge of 0 the electron is loosely trapped. In our tests such ones came out up to 1.1 eV deeper than in HSE06, so that charge's energy and levels aren't settled.", "These numbers aren't settled, and are only for information. The charges that came out stable are +1, 0 and −1. With the Fermi level at the valence-band top, the formation energy came out at 1.53 eV at a charge of 0. A localised carrier's energy is from an orbital of the distorted cell without it, and moves with its band edge from r²SCAN to HSE06. Counted from the valence-band top, the runs put the level (+1/0) at 5.74 eV and the level (0/−1) at 6.14 eV.", "O₂ is taken as no richer than at 1000 K and 1 bar, and all else is at 0 K. With the Fermi level less than 4.20 eV above the valence-band top its energy is below zero, so it would form until it had pushed the Fermi level back.", "Only the nearest neighbours are listed, so longer bonds may be left out. HSE06 often makes so wide a gap too narrow, by a few tenths of an eV or, in the widest, by over 2 eV, so levels may lie further from one edge or both than is given, and one just inside the true gap may be missed. The edges' error also passes into the formation energies of charged states, and of those with a shallow or localised carrier.", "Another form of this crystal is 4 meV per atom lower, so this one may be unstable to a distortion that this supercell can't hold."]}, "run_times": {"this_property": ["Our DFT code, r²SCAN single point (52 atoms, 16 k-points): 9 s on 16 vCPUs (AMD EPYC).", "Our DFT code, HSE06 single point (52 atoms, 12 k-points): 2.5 min on 32 vCPUs (AMD EPYC).", "Our DFT code, r²SCAN single point with band energies (52 atoms, 36 k-points, bands at 4 k-points): 17 s on 16 vCPUs (AMD EPYC).", "Our DFT code, r²SCAN DFPT Γ-point phonons, permittivity and Born charges with their ground state (52 atoms, 16 k-points, further k-points of its own for the field's response): 9 s on one H100 GPU.", "pydefect, finite-size charge corrections, 18 runs: 2 to 4 s each on 4 vCPUs, summing to 48 s.", "Our DFT code, r²SCAN single point, 5 runs (104 atoms, 1 k-point): from 20 s to 66 s (spin-polarised) on 4 vCPUs (Intel Xeon), summing to 3.1 min.", "Our DFT code, r²SCAN single point with band energies (52 atoms, 36 k-points, bands at 12 k-points): 1.7 min on 4 vCPUs (Intel Xeon).", "Its runs, timed or not, include those on the perfect crystal, and any on an element, but not those behind its hull of competing phases."]}}